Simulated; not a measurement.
{"formula": "Sc4SnCBi", "space_group": "Cmcm", "property": "Bader charges", "method": {"name": "r²SCAN, with Bader's analysis of the density", "program": "our DFT code", "known_error": "In our tests on over 100 crystals, our DFT code's and VASP's mean charges of an element differed by 0.01 e in the median, and by about 0.3 e at most, in perchlorates, where our DFT code's match a calculation with all the electrons."}, "notes": ["A Bader charge is not an oxidation state: in a salt it's usually smaller, and in an alloy it also counts how the atoms share the space.", "Our own script averages the atoms' charges, and gives any maximum of the density on a bond between two like atoms of a non-metal or metalloid to those atoms.", "Electrons between the atoms, as in an electride, count as an atom's unless the density has a maximum there.", "The values leave out spin–orbit coupling."], "structure": {"cell": {"a": 6.339, "b": 14.974, "c": 6.341}, "sites": [["Sc", "4c", 0, 0.0962, 0.25], ["Sc", "4c", 0, 0.3997, 0.25], ["Sc", "8d", 0.25, 0.25, 0], ["Sn", "4c", 0, 0.8938, 0.25], ["C", "4c", 0, 0.249, 0.25], ["Bi", "4c", 0, 0.6025, 0.25]], "relaxed_in": "r²SCAN", "starting_structure": "a calculated one from the Alexandria database"}, "values": {"mean_charges_e": {"Sc": 1.53, "Sn": -2.03, "C": -2.32, "Bi": -1.77}, "mean_basin_volumes_Å3": {"Sc": 12.1, "Sn": 42.6, "C": 16.9, "Bi": 42.5}}, "ground_state": {"method": "r²SCAN", "program": "our DFT code", "energy_above_hull_meV_per_atom": 35, "magnetic_order": "none"}, "run_times": {"this_property": ["Our DFT code, r²SCAN single point with Bader charges (14 atoms, 288 k-points): 14 s on 16 vCPUs (AMD EPYC)."]}}